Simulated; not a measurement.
{"formula": "Cu2NbSe4", "space_group": "P-42m", "property": "orbital make-up of the electronic states", "method": {"name": "r²SCAN+rVV10, with Löwdin's projections of the states", "program": "our DFT code", "known_error": "In our tests on 61 crystals, our DFT code and VASP agreed within 0.05 eV on a centre and 1 point on a share nine times in ten, but another choice of orbitals often changes a share by 10 to 60% of itself, and typically moves a centre by 0.1 eV, or by 0.3 for an early metal's d and 0.7 for a metal's p."}, "notes": ["Our DFT code projects the states on free atoms' orbitals, made orthogonal by Löwdin's method, and our own script averages over energy, so counts and shares are approximate.", "A shell's centre is the mean energy of the middle 80% of its filled states, over all its element's atoms, and its marks are the means around their 10% and 90% points. Its count includes its share of the bonds, so a formally empty shell has one too.", "Energies are from the Fermi level, and states are counted down to −12 eV, or −17 for Nb 4d and Se 4p. A shell may have gaps between its marks, so its centre is a mean and needn't be a level. Weight in a distant band can pull a mark far out, and the centre too.", "Densities of states are of both spins, and are converged to about 5%, except beside narrow peaks and in dips. Those at the Fermi level are averaged over about 0.1 eV, so beside a steep edge they take in its tail.", "The rest of the states lies in shells that aren't named, such as most elements' outer s, or in no orbital, as between the atoms. Most metals' empty p shells aren't projected on, so their neighbours' counts and shares take in part of that weight.", "These states are calculated without spin–orbit coupling, which would split Se 4p."], "caution": "The crystal's structure or ground state is in some doubt; see the notes after the results.", "structure": {"cell": {"a": 5.704, "c": 5.141}, "sites": [["Cu", "2e", 0.5, 0, 0], ["Nb", "1a", 0, 0, 0], ["Se", "4n", 0.253, 0.253, 0.2557]], "relaxed_in": "r²SCAN+rVV10", "starting_structure": "a calculated one from the Alexandria database"}, "values": {"filled_shells": {"Cu 3d": {"electrons_per_atom": 9.6, "centre_eV": -2.49, "lower_mark_eV": -3.8, "upper_mark_eV": -1.1}, "Nb 4d": {"electrons_per_atom": 4.1, "centre_eV": null, "lower_mark_eV": null, "upper_mark_eV": -1.1}, "Se 4p": {"electrons_per_atom": 4.5, "centre_eV": -2.71, "lower_mark_eV": -4.6, "upper_mark_eV": -0.6}}, "states_at_the_fermi_level_per_eV_per_atom": 0.59, "mean_states_per_eV_per_atom_in_ranges_from_the_fermi_level": {"−1.5 to 0 eV": 0.75, "−0.3 to 0 eV": 0.74, "0 to 0.3 eV": 0.43, "0 to 1.5 eV": 0.095}, "shares_at_the_fermi_level_percent": {"Se 4p": 71, "Cu 3d": 24, "Nb 4d": 3, "the rest": 2}, "states_at_the_fermi_level_per_eV_per_atom_of_its_element": {"Cu 3d": 0.49, "Nb 4d": 0.14, "Se 4p": 0.74}}, "ground_state": {"method": "r²SCAN+rVV10", "program": "our DFT code", "energy_above_hull_meV_per_atom": 99, "magnetic_order": "ferromagnetic", "kind_of_order_is_decided_in_this_method": false}, "notes_on_the_results": {"notes": ["Part of Nb 4d lies far down, among the s bands, which pull its lower mark down to −7.9 eV, and can pull its centre too, which comes out at −2.81 eV, so neither is given as a value.", "Within 1.5 eV of the Fermi level the density of states, per eV and atom and averaged over about 0.1 eV, is highest (1.19) at the lower end of that range. Within 1.5 eV of the Fermi level it is lowest (0.000) at +1.15 eV.", "The remaining notes are on the crystal's structure and ground state.", "The magnetic order is undecided, since a rougher run with opposed spins, which are slight within the atomic spheres, ended near or below parallel spins and wasn't followed up. DFT often gives a metal weak moments that the real one lacks, so this one's may not be real."]}, "run_times": {"this_property": ["Our DFT code, r²SCAN+rVV10 single point with density of states (7 atoms, 252 k-points, 1,872-point k-mesh for the density of states, spin-polarised): 47 s on 16 vCPUs (AMD EPYC)."]}}